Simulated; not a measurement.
{"formula": "Y3Mg3PdGe2", "space_group": "P-62m", "property": "electron–phonon coupling and superconductivity", "method": {"name": "Harmonic phonons and their coupling to the electrons by linear response in r²SCAN, without spin–orbit coupling, and then the isotropic Eliashberg equations, with an assumed μ* of 0.13, the conventional value (arXiv:cond-mat/9604124), which we take at the phonons' root mean square energy", "program": "dft", "known_error": "In our tests on 39 superconductors it gave 0.3 to 5.5 times the measured transition temperature, and typically 1.3 times, on 20 its λ was typically 1.5 times the value inferred from experiment, and a few metals that hardly superconduct, or don't, got transitions of up to 12 K."}, "notes": ["The mesh of phonons stands for a supercell 13 Å wide. The electrons' smearing of 0.4 eV, with which the phonons were calculated, can hide a weak charge-density wave. For the sums over the Fermi surface, the phonons and their coupling were interpolated onto a much denser mesh.", "With an eighth of the points on the mesh for the Fermi surface, λ comes out within 1%. The full mesh's density of states is within 3% of the converged one. The phonons' own mesh wasn't refined. At q = (0, 0, 0.5) and q = (0.5, 0, 0.5) in the reciprocal axes of the cell that is given, where a distortion would double the primitive cell, the phonons are merely interpolated, so an instability there could be missed.", "A transition temperature of zero means that none was found down to 0.1 K."], "caution": "Some of these results are doubtful; see the notes after them.", "structure": {"cell": {"a": 7.285, "c": 4.258}, "sites": [["Y", "3f", 0.4168, 0, 0], ["Mg", "3g", 0.7596, 0, 0.5], ["Pd", "1a", 0, 0, 0], ["Ge", "2d", "1/3", "2/3", 0.5]], "relaxed_in": "r²SCAN", "starting_structure": "a guess, made by putting other elements into another crystal's structure, and relaxing or resizing it with learned potentials"}, "values": {"electron_phonon_coupling_lambda": 0.2, "lambda_by_the_element_that_moves": {"Y": 0.08, "Mg": 0.04, "Pd": 0.02, "Ge": 0.06}, "three_lowest_branches_share_of_lambda_percent": 16, "most_strongly_coupled_share_of_the_zone_that_gives_half_of_lambda_percent": 33, "superconducting_temperature_K": 0.0, "superconducting_temperature_at_other_mu_star_K": {"0.10": 0, "0.16": 0}, "superconducting_temperature_anisotropic_K": 0.0, "sommerfeld_coefficient_with_phonon_enhancement_mJ_per_K2_per_mol_of_formula_units": 6.7, "states_of_both_spins_at_fermi_level_per_eV_per_atom": 0.26, "plasma_energy_eV": 2.4, "root_mean_square_fermi_speed_1e6_m_per_s": 0.42, "coupling_weighted_logarithmic_mean_phonon_energy_meV": 17, "coupling_weighted_root_mean_square_phonon_energy_meV": 20, "lambda_times_mean_square_phonon_energy_meV2": 77, "phonon_energy_below_which_half_of_lambda_lies_meV": 18, "highest_phonon_energy_meV": 38}, "ground_state": {"method": "r²SCAN", "program": "dft", "energy_above_hull_meV_per_atom": 0, "magnetic_order": "none"}, "notes_on_the_results": {"notes": ["The density of states is averaged over much less than 0.1 eV, and a mean over that range differs from it."]}, "run_times": {"this_property": ["r²SCAN single point, 2 runs (9 atoms): 9 s (96 k-points) and 25 s (588 k-points) on 4 vCPUs (Intel Xeon).", "r²SCAN relaxation (9 atoms, 225 k-points, 2 steps): 17 s on 4 vCPUs (Intel Xeon).", "r²SCAN DFPT electron–phonon coupling with its ground state, Boltzmann resistivity and Eliashberg equations (9 atoms, 324 k-points, 12-point q-mesh, 6,144-point fine k- and q-mesh): 6.8 min on 60 vCPUs (Intel Xeon).", "Together these used 6.8 vCPU-hours."]}}